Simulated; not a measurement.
{"series": "W_i in monolayer WS₂", "what_changes": "the biaxial strain", "about": "These values are gathered from the members' own records, and the series may have further members that aren't given here. A pair of members is compared in the methods that have both. The methods disagree on it if two put it in opposite orders, each by more than any stated margin, and it's otherwise too close to tell if one is within that margin. Signs are counted likewise. A percentage is null where the mean size is within the margin. Agreement between methods doesn't show that they're right.", "quantities": [{"quantity": "the neutral defect's formation energy, with every element from its own phase, in eV", "methods_and_checks": ["Plane-wave DFT, of single defects or pairs in free-standing monolayers, in cells of 72 to 252 sites at Γ, with no spin–orbit coupling. Each charge's lowest shape and spin was searched for, and charged cells are corrected to a lone defect. HSE06, r²SCAN+rVV10 and rev-vdW-DF2 are relaxed on their own lattices. The screened hybrid, whose exact exchange follows the sheet's screening, is a single point on HSE06's structure. X_Y is X on a site of Y, v a vacancy, ad an adatom and i an interstitial. The levels missed their lab check, by about 15% of the gap against 12 that were measured on substrates, and ordered those no better than chance. HSE06's type of doping was right in 24 of 26 cases. No formation energy was checked against a measurement."], "members": [{"member": "-2%", "note": "At the charge 0 the same atoms were 2.3 eV lower as another defect, in HSE06, which isn't counted.", "HSE06": 6.53, "r²SCAN+rVV10": 6.42, "rev-vdW-DF2": 6.09}, {"member": "0%", "note": "At the charge 0 the same atoms were 1.6 eV lower as another defect, in HSE06, which isn't counted.", "HSE06": 5.9, "r²SCAN+rVV10": 5.79, "rev-vdW-DF2": 5.53}, {"member": "+2%", "note": "At the charge 0 the same atoms were 0.8 eV lower as another defect, in HSE06, which isn't counted.", "HSE06": 5.19, "r²SCAN+rVV10": 5.07, "rev-vdW-DF2": 4.87}, {"member": "+4%", "HSE06": 4.4, "r²SCAN+rVV10": 4.28, "rev-vdW-DF2": 4.14}], "agreement": {"margin": 0.1, "all methods": {"on_each_member's_sign": {"agree": 4, "disagree": 0}, "on_each_pair's_order": {"agree": 6, "disagree": 0}}, "r²SCAN+rVV10 against HSE06": {"on_each_member's_sign": {"agree": 4, "disagree": 0}, "on_each_pair's_order": {"agree": 6, "disagree": 0}, "mean_difference": -0.115, "mean_absolute_difference_as_percent_of_the_mean_size": 2.1, "mean_absolute_difference_in_changes_between_members_as_percent_of_their_mean_size": 0.6}, "rev-vdW-DF2 against HSE06": {"on_each_member's_sign": {"agree": 4, "disagree": 0}, "on_each_pair's_order": {"agree": 6, "disagree": 0}, "mean_difference": -0.348, "mean_absolute_difference_as_percent_of_the_mean_size": 6.3, "mean_absolute_difference_in_changes_between_members_as_percent_of_their_mean_size": 8.3}}}, {"quantity": "the (+1/0) level, in eV above the middle of each method's own gap", "methods_and_checks": ["Plane-wave DFT, of single defects or pairs in free-standing monolayers, in cells of 72 to 252 sites at Γ, with no spin–orbit coupling. Each charge's lowest shape and spin was searched for, and charged cells are corrected to a lone defect. HSE06, r²SCAN+rVV10 and rev-vdW-DF2 are relaxed on their own lattices. The screened hybrid, whose exact exchange follows the sheet's screening, is a single point on HSE06's structure. X_Y is X on a site of Y, v a vacancy, ad an adatom and i an interstitial. The levels missed their lab check, by about 15% of the gap against 12 that were measured on substrates, and ordered those no better than chance. HSE06's type of doping was right in 24 of 26 cases. No formation energy was checked against a measurement."], "members": [{"member": "-2%", "note": "HSE06's gap is 2.55 eV. At the charge 0 the same atoms were 2.3 eV lower as another defect, in HSE06, which isn't counted.", "HSE06": -1.02, "screened hybrid": -0.98, "r²SCAN+rVV10": -0.94, "rev-vdW-DF2": -0.89}, {"member": "0%", "note": "HSE06's gap is 2.36 eV. At the charge 0 the same atoms were 1.6 eV lower as another defect, in HSE06, which isn't counted.", "HSE06": -1.01, "screened hybrid": -0.97, "r²SCAN+rVV10": -0.92, "rev-vdW-DF2": -0.96}, {"member": "+2%", "note": "HSE06's gap is 1.87 eV. At the charge 0 the same atoms were 0.8 eV lower as another defect, in HSE06, which isn't counted.", "HSE06": -0.77, "screened hybrid": -0.75, "r²SCAN+rVV10": -0.74, "rev-vdW-DF2": -0.75}, {"member": "+4%", "note": "HSE06's gap is 1.38 eV.", "HSE06": -0.64, "screened hybrid": -0.63, "r²SCAN+rVV10": -0.63, "rev-vdW-DF2": -0.64}], "agreement": {"margin": 0.1, "all methods": {"on_each_member's_sign": {"agree": 4, "disagree": 0}, "on_each_pair's_order": {"agree": 5, "disagree": 0, "too_close_to_tell": 1}}, "screened hybrid against HSE06": {"on_each_member's_sign": {"agree": 4, "disagree": 0}, "on_each_pair's_order": {"agree": 5, "disagree": 0, "too_close_to_tell": 1}, "mean_difference": 0.0275, "mean_absolute_difference_as_percent_of_the_mean_size": 3.2, "mean_absolute_difference_in_changes_between_members_as_percent_of_their_mean_size": 8.0}, "r²SCAN+rVV10 against HSE06": {"on_each_member's_sign": {"agree": 4, "disagree": 0}, "on_each_pair's_order": {"agree": 5, "disagree": 0, "too_close_to_tell": 1}, "mean_difference": 0.0525, "mean_absolute_difference_as_percent_of_the_mean_size": 6.1, "mean_absolute_difference_in_changes_between_members_as_percent_of_their_mean_size": 21.0}, "rev-vdW-DF2 against HSE06": {"on_each_member's_sign": {"agree": 4, "disagree": 0}, "on_each_pair's_order": {"agree": 5, "disagree": 0, "too_close_to_tell": 1}, "mean_difference": 0.05, "mean_absolute_difference_as_percent_of_the_mean_size": 5.8, "mean_absolute_difference_in_changes_between_members_as_percent_of_their_mean_size": 30.4}}}, {"quantity": "the (0/-1) level, in eV above the middle of each method's own gap", "methods_and_checks": ["Plane-wave DFT, of single defects or pairs in free-standing monolayers, in cells of 72 to 252 sites at Γ, with no spin–orbit coupling. Each charge's lowest shape and spin was searched for, and charged cells are corrected to a lone defect. HSE06, r²SCAN+rVV10 and rev-vdW-DF2 are relaxed on their own lattices. The screened hybrid, whose exact exchange follows the sheet's screening, is a single point on HSE06's structure. X_Y is X on a site of Y, v a vacancy, ad an adatom and i an interstitial. The levels missed their lab check, by about 15% of the gap against 12 that were measured on substrates, and ordered those no better than chance. HSE06's type of doping was right in 24 of 26 cases. No formation energy was checked against a measurement."], "members": [{"member": "-2%", "note": "HSE06's gap is 2.55 eV. At the charge 0 the same atoms were 2.3 eV lower as another defect, in HSE06, which isn't counted. At the charge -1 the same atoms were 5.9 eV lower as another defect, in r²SCAN+rVV10's rough search, which isn't counted.", "HSE06": 1.28, "screened hybrid": 1.28, "r²SCAN+rVV10": 1.25, "rev-vdW-DF2": 1.19}, {"member": "0%", "note": "HSE06's gap is 2.36 eV. At the charge 0 the same atoms were 1.6 eV lower as another defect, in HSE06, which isn't counted.", "HSE06": 1.29, "screened hybrid": 1.28, "r²SCAN+rVV10": 1.25, "rev-vdW-DF2": 1.22}, {"member": "+2%", "note": "No such level was found in or near the gap."}, {"member": "+4%", "note": "No such level was found in or near the gap."}], "agreement": {"margin": 0.1, "all methods": {"on_each_member's_sign": {"agree": 2, "disagree": 0}, "on_each_pair's_order": {"agree": 0, "disagree": 0, "too_close_to_tell": 1}}, "screened hybrid against HSE06": {"on_each_member's_sign": {"agree": 2, "disagree": 0}, "on_each_pair's_order": {"agree": 0, "disagree": 0, "too_close_to_tell": 1}, "mean_difference": -0.005, "mean_absolute_difference_as_percent_of_the_mean_size": 0.4, "mean_absolute_difference_in_changes_between_members_as_percent_of_their_mean_size": null}, "r²SCAN+rVV10 against HSE06": {"on_each_member's_sign": {"agree": 2, "disagree": 0}, "on_each_pair's_order": {"agree": 0, "disagree": 0, "too_close_to_tell": 1}, "mean_difference": -0.035, "mean_absolute_difference_as_percent_of_the_mean_size": 2.7, "mean_absolute_difference_in_changes_between_members_as_percent_of_their_mean_size": null}, "rev-vdW-DF2 against HSE06": {"on_each_member's_sign": {"agree": 2, "disagree": 0}, "on_each_pair's_order": {"agree": 0, "disagree": 0, "too_close_to_tell": 1}, "mean_difference": -0.08, "mean_absolute_difference_as_percent_of_the_mean_size": 6.2, "mean_absolute_difference_in_changes_between_members_as_percent_of_their_mean_size": null}}}]}